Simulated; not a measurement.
{"material": "monolayer WSSe (Se side down) on W(111)", "family": "contacts to monolayer semiconductors", "design": {"channel": "Se-down-WSSe", "contact": "W", "face": "(111)"}, "system": "monolayer WSSe (Se side down) on W(111)", "channel": "WSSe (Se side down)", "contact": "W", "contact_structure": "bcc", "contact_face": "(111)", "method": "One unstrained sheet on a slab of the contact, relaxed in r²SCAN+rVV10 by our DFT code, with 0.1 eV of Gaussian smearing, from a structure that the learned potential PET-MAD had chosen and relaxed. The free sheet's HSE06 band edges, with spin–orbit shifts from r²SCAN in VASP, are placed by the electrostatic potential at the sheet's innermost atoms. The values are the cells' weighted mean.", "check_against_measurements": {"summary": "Against published spectra of 18 monolayers on clean conductors (such as those of Bruix et al.), hole barriers were 0.20 eV off (root mean square, and 0.64 at worst), and the change from one channel to another 0.13 eV off, while three monolayer transistors' electron barriers (Xing et al. and Liu et al.) were 0.16 to 0.63 eV under the calculated ones. The change from one contact to another is much less sure: in those spectra it was 0.23 eV off, no better than predicting no change (0.20), and in devices, mostly of thicker flakes that were calculated as one sheet, it was 0.34 eV off against 0.42, a gain that rests on one laboratory's series, with only 5 of 14 large calculated changes measured at half their size or more. One more measured contact gave no result, as its relaxation didn't settle. A later comparison, with one spectrum each of MoSSe, WSSe, PtTe₂, phosphorene, arsenene and PbI₂ (such as that of Sakano et al.), was worse: their hole barriers were 0.38 eV off (0.73 for phosphorene), and a change of channel 0.41 eV, against 0.73 for predicting none. Beyond those, only the dichalcogenides of Mo and W, PtSe₂, InSe and GaSe were compared. The other properties, the metallic compounds and most of the other contacts weren't.", "properties": {"electron barrier": {"bar": "missed, with an error of 0.23 eV in a change of contact in spectra, against 0.20 for predicting no change, though it met the bar in devices and, over all the spectra, for a change of channel", "least_change_taken_as_resolved": "0.45 eV"}, "hole barrier": {"bar": "missed, with an error of 0.23 eV in a change of contact in spectra, against 0.20 for predicting no change, though it met the bar in devices and, over all the spectra, for a change of channel", "least_change_taken_as_resolved": "0.45 eV"}}, "failed": {"a barrier's change between two contacts, against spectra": "an error in a change of 0.23 eV, against a bar of 0.40 and 0.20 for predicting no change, though it beat that against devices"}}, "limits": "This is an ideal, clean and static contact to an undoped sheet, unlike a metal that is evaporated straight onto one. The free sheet's edges are moved rigidly, which leaves out the contact's screening of the gap and the mixing of their states. Barriers read from transistors can be far lower. Only pure Fe, Co and Ni have spin, and no charge density wave is looked for, though a contact's free top layer can relax into one. The sheet can shift one thin slab's work function by up to about 0.3 eV.", "notes": ["its edges are moved with the potential at its middle, so once carriers enter a band that lies on one side, the barriers can be off by about 0.3 eV"], "caution": "Some of these results are doubtful; see the notes after them.", "definitions": "The electron barrier is the sheet's conduction edge less the Fermi level, and the hole barrier the Fermi level less its valence edge. The spacing is between the two facing planes of atoms. The work of separation parts the two without letting either relax.", "free_sheet": {"structure": "Janus 2H", "lattice_A": [3.233, 3.233], "ionisation_energy_eV": 5.216, "electron_affinity_eV": 3.286}, "values": {"electron_barrier_eV": 0.795, "hole_barrier_eV": 1.135, "work_function_of_slab_underside_eV": 4.224, "vacuum_level_change_on_adding_sheet_eV": 0.565, "rigid_work_of_separation_J_per_m2": 1.175, "spacing_between_outer_planes_A": 2.34}, "cells": [{"contact_thickness": "9 planes", "contact_strains": [-0.0145, -0.0145], "area_A2": 117.67, "weight": 0.5, "values": {"electron_barrier_eV": 0.822, "hole_barrier_eV": 1.108, "work_function_of_slab_underside_eV": 4.249, "vacuum_level_change_on_adding_sheet_eV": 0.566, "rigid_work_of_separation_J_per_m2": 1.185, "spacing_between_outer_planes_A": 2.33}, "largest_force_eV_per_A": 0.032, "structure_from_learned_potential": {"cell_A": [[-3.233, 11.199, 0.0], [-8.082, -8.4, 0.0], [0.0, 0.0, 26.694]], "symbols": ["W", "S", "Se", "W", "S", "Se", "W", "S", "Se", "W", "S", "Se", "W", "S", "Se", "W", "S", "Se", "W", "S", "Se", "W", "S", "Se", "W", "S", "Se", "W", "S", "Se", "W", "S", "Se", "W", "S", "Se", "W", "S", "Se", "W", "W", "W", "W", "W", "W", "W", "W", "W", "W", "W", "W", "W", "W", "W", "W", "W", "W", "W", "W", "W", "W", "W", "W", "W", "W", "W", "W", "W", "W", "W", "W", "W", "W", "W", "W", "W", "W", "W", "W", "W", "W", "W", "W", "W", "W", "W", "W", "W", "W", "W", "W", "W", "W", "W", "W", "W", "W", "W", "W", "W", "W", "W"], "positions_A": [[-14.14, -3.396, 18.14], [-14.147, -1.512, 19.658], [-14.15, -1.534, 16.432], [-15.746, -0.564, 18.126], [-15.784, 1.279, 19.674], [-15.777, 1.325, 16.452], [-17.418, 2.22, 18.14], [-17.408, 4.066, 19.686], [-17.365, 4.099, 16.429], [-12.524, -0.576, 18.127], [-12.529, 1.269, 19.672], [-12.56, 1.303, 16.391], [-14.147, 2.215, 18.157], [-14.152, 4.069, 19.694], [-14.188, 4.081, 16.45], [-15.777, 5.008, 18.164], [-15.779, 6.885, 19.692], [-15.749, 6.842, 16.444], [-10.925, 2.19, 18.13], [-10.914, 4.05, 19.668], [-10.958, 4.059, 16.411], [-12.548, 4.989, 18.15], [-12.547, 6.872, 19.679], [-12.599, 6.84, 16.432], [-14.165, 7.812, 18.153], [-14.161, 9.689, 19.669], [-14.167, 9.647, 16.39], [-7.694, 2.19, 18.139], [-7.692, 4.066, 19.664], [-7.655, 4.05, 16.429], [-9.309, 4.946, 18.119], [-9.319, 6.865, 19.616], [-9.317, 6.872, 16.498], [-10.983, 7.827, 18.122], [-10.949, 9.672, 19.667], [-10.929, 9.684, 16.4], [-12.551, 10.606, 18.129], [-12.546, 12.462, 19.667], [-12.525, 12.47, 16.387], [0.004, 0.017, 14.062], [-2.54, 3.61, 14.025], [-4.383, -0.408, 14.008], [-6.235, -4.398, 13.966], [-5.089, 7.197, 14.028], [-6.93, 3.195, 14.012], [-8.772, -0.801, 14.067], [-9.012, 1.735, 13.224], [-8.313, -5.872, 13.199], [-2.076, -1.469, 13.21], [-7.158, 5.735, 13.197], [-2.762, 6.13, 13.215], [-4.617, 2.132, 13.176], [-6.473, -1.864, 13.204], [-6.697, 0.667, 12.353], [-9.237, 4.266, 12.353], [-3.002, 8.666, 12.353], [-4.85, 4.666, 12.353], [-8.544, -3.333, 12.353], [-2.309, 1.067, 12.353], [-4.157, -2.933, 12.353], [-4.388, -0.4, 11.407], [-6.928, 3.2, 11.407], [-8.775, -0.8, 11.407], [-2.54, 3.6, 11.407], [-6.235, -4.4, 11.407], [0.0, 0.0, 11.407], [-5.08, 7.2, 11.407], [-2.078, -1.467, 10.473], [-4.619, 2.133, 10.473], [-6.466, -1.867, 10.473], [-8.313, -5.866, 10.473], [-7.159, 5.733, 10.473], [-9.006, 1.733, 10.473], [-2.771, 6.133, 10.473], [-3.002, 8.666, 9.534], [-2.309, 1.067, 9.534], [-4.157, -2.933, 9.534], [-9.237, 4.266, 9.534], [-4.85, 4.666, 9.534], [-6.697, 0.667, 9.534], [-8.544, -3.333, 9.534], [-8.775, -0.8, 8.577], [0.0, 0.0, 8.577], [-5.08, 7.2, 8.577], [-6.928, 3.2, 8.577], [-2.54, 3.6, 8.577], [-4.388, -0.4, 8.577], [-6.235, -4.4, 8.577], [-6.466, -1.867, 7.748], [-9.006, 1.733, 7.748], [-2.771, 6.133, 7.748], [-4.619, 2.133, 7.748], [-8.313, -5.866, 7.748], [-2.078, -1.467, 7.748], [-7.159, 5.733, 7.748], [-4.157, -2.933, 7.0], [-6.697, 0.667, 7.0], [-8.544, -3.333, 7.0], [-2.309, 1.067, 7.0], [-9.237, 4.266, 7.0], [-3.002, 8.666, 7.0], [-4.85, 4.666, 7.0]]}, "structure_after_dft": {"cell_A": [[-3.233, 11.199, 0.0], [-8.082, -8.4, 0.0], [0.0, 0.0, 26.694]], "symbols": ["W", "S", "Se", "W", "S", "Se", "W", "S", "Se", "W", "S", "Se", "W", "S", "Se", "W", "S", "Se", "W", "S", "Se", "W", "S", "Se", "W", "S", "Se", "W", "S", "Se", "W", "S", "Se", "W", "S", "Se", "W", "S", "Se", "W", "W", "W", "W", "W", "W", "W", "W", "W", "W", "W", "W", "W", "W", "W", "W", "W", "W", "W", "W", "W", "W", "W", "W", "W", "W", "W", "W", "W", "W", "W", "W", "W", "W", "W", "W", "W", "W", "W", "W", "W", "W", "W", "W", "W", "W", "W", "W", "W", "W", "W", "W", "W", "W", "W", "W", "W", "W", "W", "W", "W", "W", "W"], "positions_A": [[-13.586, -3.593, 17.956], [-13.595, -1.706, 19.464], [-13.596, -1.716, 16.271], [-15.224, -0.76, 17.956], [-15.221, 1.088, 19.497], [-15.231, 1.132, 16.255], [-16.865, 2.023, 18.0], [-16.835, 3.884, 19.511], [-16.784, 3.865, 16.199], [-11.954, -0.742, 17.953], [-11.992, 1.089, 19.512], [-12.002, 1.143, 16.198], [-13.594, 2.039, 17.983], [-13.606, 3.884, 19.526], [-13.605, 3.885, 16.247], [-15.21, 4.796, 17.984], [-15.218, 6.682, 19.496], [-15.178, 6.668, 16.255], [-10.364, 1.991, 17.999], [-10.376, 3.882, 19.496], [-10.412, 3.85, 16.252], [-12.014, 4.816, 17.984], [-11.994, 6.68, 19.512], [-12.03, 6.644, 16.202], [-13.587, 7.636, 17.996], [-13.634, 9.493, 19.538], [-13.568, 9.495, 16.246], [-7.124, 1.968, 17.954], [-7.138, 3.871, 19.465], [-7.144, 3.877, 16.271], [-8.776, 4.804, 17.955], [-8.768, 6.686, 19.466], [-8.762, 6.693, 16.27], [-10.424, 7.627, 17.959], [-10.368, 9.455, 19.541], [-10.404, 9.511, 16.253], [-11.989, 10.419, 18.067], [-11.966, 12.304, 19.54], [-12.003, 12.244, 16.247], [0.024, -0.0, 13.936], [-2.552, 3.623, 13.931], [-4.399, -0.42, 13.933], [-6.237, -4.409, 13.85], [-5.085, 7.205, 13.845], [-6.919, 3.202, 13.849], [-8.777, -0.799, 14.048], [-9.007, 1.721, 13.129], [-8.317, -5.879, 13.099], [-2.086, -1.457, 13.1], [-7.16, 5.732, 13.094], [-2.76, 6.139, 13.126], [-4.606, 2.136, 13.1], [-6.477, -1.859, 13.131], [-6.697, 0.667, 12.255], [-9.237, 4.266, 12.255], [-3.002, 8.666, 12.255], [-4.85, 4.666, 12.255], [-8.544, -3.333, 12.255], [-2.309, 1.067, 12.255], [-4.157, -2.933, 12.255], [-4.388, -0.4, 11.289], [-6.928, 3.2, 11.289], [-8.775, -0.8, 11.289], [-2.54, 3.6, 11.289], [-6.235, -4.4, 11.289], [0.0, 0.0, 11.289], [-5.08, 7.2, 11.289], [-2.078, -1.467, 10.363], [-4.619, 2.133, 10.363], [-6.466, -1.867, 10.363], [-8.313, -5.866, 10.363], [-7.159, 5.733, 10.363], [-9.006, 1.733, 10.363], [-2.771, 6.133, 10.363], [-3.002, 8.666, 9.445], [-2.309, 1.067, 9.445], [-4.157, -2.933, 9.445], [-9.237, 4.266, 9.445], [-4.85, 4.666, 9.445], [-6.697, 0.667, 9.445], [-8.544, -3.333, 9.445], [-8.775, -0.8, 8.444], [0.0, 0.0, 8.444], [-5.08, 7.2, 8.444], [-6.928, 3.2, 8.444], [-2.54, 3.6, 8.444], [-4.388, -0.4, 8.444], [-6.235, -4.4, 8.444], [-6.466, -1.867, 7.672], [-9.006, 1.733, 7.672], [-2.771, 6.133, 7.672], [-4.619, 2.133, 7.672], [-8.313, -5.866, 7.672], [-2.078, -1.467, 7.672], [-7.159, 5.733, 7.672], [-4.157, -2.933, 6.918], [-6.697, 0.667, 6.918], [-8.544, -3.333, 6.918], [-2.309, 1.067, 6.918], [-9.237, 4.266, 6.918], [-3.002, 8.666, 6.918], [-4.85, 4.666, 6.918]]}}, {"contact_thickness": "10 planes", "contact_strains": [-0.0145, -0.0145], "area_A2": 117.67, "weight": 0.5, "values": {"electron_barrier_eV": 0.769, "hole_barrier_eV": 1.161, "work_function_of_slab_underside_eV": 4.198, "vacuum_level_change_on_adding_sheet_eV": 0.564, "rigid_work_of_separation_J_per_m2": 1.164, "spacing_between_outer_planes_A": 2.35}, "largest_force_eV_per_A": 0.026, "structure_from_learned_potential": {"cell_A": [[-3.233, 11.199, 0.0], [-8.082, -8.4, 0.0], [0.0, 0.0, 27.615]], "symbols": ["W", "S", "Se", "W", "S", "Se", "W", "S", "Se", "W", "S", "Se", "W", "S", "Se", "W", "S", "Se", "W", "S", "Se", "W", "S", "Se", "W", "S", "Se", "W", "S", "Se", "W", "S", "Se", "W", "S", "Se", "W", "S", "Se", "W", "W", "W", "W", "W", "W", "W", "W", "W", "W", "W", "W", "W", "W", "W", "W", "W", "W", "W", "W", "W", "W", "W", "W", "W", "W", "W", "W", "W", "W", "W", "W", "W", "W", "W", "W", "W", "W", "W", "W", "W", "W", "W", "W", "W", "W", "W", "W", "W", "W", "W", "W", "W", "W", "W", "W", "W", "W", "W", "W", "W", "W", "W", "W", "W", "W", "W", "W", "W", "W"], "positions_A": [[-17.591, -2.689, 19.064], [-17.6, -0.794, 20.563], [-17.604, -0.796, 17.37], [-19.241, 0.124, 19.044], [-19.225, 2.007, 20.567], [-19.246, 2.008, 17.366], [-20.864, 2.955, 19.068], [-20.837, 4.805, 20.615], [-20.856, 4.816, 17.344], [-15.965, 0.124, 19.042], [-15.985, 2.022, 20.539], [-15.983, 2.021, 17.399], [-17.632, 2.977, 19.04], [-17.614, 4.813, 20.595], [-17.609, 4.87, 17.352], [-19.237, 5.758, 19.075], [-19.221, 7.61, 20.605], [-19.177, 7.608, 17.325], [-14.329, 2.981, 19.046], [-14.37, 4.813, 20.6], [-14.384, 4.867, 17.33], [-15.99, 5.751, 19.068], [-15.987, 7.609, 20.604], [-15.982, 7.62, 17.374], [-17.603, 8.537, 19.074], [-17.594, 10.419, 20.59], [-17.55, 10.385, 17.365], [-11.138, 2.944, 19.094], [-11.126, 4.817, 20.61], [-11.145, 4.8, 17.342], [-12.756, 5.734, 19.074], [-12.75, 7.606, 20.599], [-12.807, 7.578, 17.35], [-14.37, 8.545, 19.069], [-14.374, 10.418, 20.599], [-14.379, 10.377, 17.333], [-15.964, 11.364, 19.063], [-15.995, 13.221, 20.606], [-15.959, 13.223, 17.322], [-0.006, -0.008, 15.028], [-2.526, 3.605, 14.949], [-4.385, -0.408, 14.88], [-6.235, -4.419, 14.916], [-5.103, 7.191, 14.933], [-6.922, 3.172, 14.953], [-8.787, -0.804, 14.904], [-9.013, 1.735, 14.135], [-8.322, -5.887, 14.132], [-2.068, -1.471, 14.129], [-7.164, 5.724, 14.108], [-2.774, 6.128, 14.095], [-4.62, 2.126, 14.107], [-6.466, -1.877, 14.112], [-6.697, 0.667, 13.267], [-9.237, 4.266, 13.267], [-3.002, 8.666, 13.267], [-4.85, 4.666, 13.267], [-8.544, -3.333, 13.267], [-2.309, 1.067, 13.267], [-4.157, -2.933, 13.267], [-4.388, -0.4, 12.33], [-6.928, 3.2, 12.33], [-8.775, -0.8, 12.33], [-2.54, 3.6, 12.33], [-6.235, -4.4, 12.33], [0.0, 0.0, 12.33], [-5.08, 7.2, 12.33], [-2.078, -1.467, 11.392], [-4.619, 2.133, 11.392], [-6.466, -1.867, 11.392], [-8.313, -5.866, 11.392], [-7.159, 5.733, 11.392], [-9.006, 1.733, 11.392], [-2.771, 6.133, 11.392], [-3.002, 8.666, 10.46], [-2.309, 1.067, 10.46], [-4.157, -2.933, 10.46], [-9.237, 4.266, 10.46], [-4.85, 4.666, 10.46], [-6.697, 0.667, 10.46], [-8.544, -3.333, 10.46], [-8.775, -0.8, 9.53], [0.0, 0.0, 9.53], [-5.08, 7.2, 9.53], [-6.928, 3.2, 9.53], [-2.54, 3.6, 9.53], [-4.388, -0.4, 9.53], [-6.235, -4.4, 9.53], [-6.466, -1.867, 8.555], [-9.006, 1.733, 8.555], [-2.771, 6.133, 8.555], [-4.619, 2.133, 8.555], [-8.313, -5.866, 8.555], [-2.078, -1.467, 8.555], [-7.159, 5.733, 8.555], [-4.157, -2.933, 7.738], [-6.697, 0.667, 7.738], [-8.544, -3.333, 7.738], [-2.309, 1.067, 7.738], [-9.237, 4.266, 7.738], [-3.002, 8.666, 7.738], [-4.85, 4.666, 7.738], [-5.08, 7.2, 7.0], [-4.388, -0.4, 7.0], [-6.235, -4.4, 7.0], [-3.233, 11.199, 7.0], [-6.928, 3.2, 7.0], [-8.775, -0.8, 7.0], [-2.54, 3.6, 7.0]]}, "structure_after_dft": {"cell_A": [[-3.233, 11.199, 0.0], [-8.082, -8.4, 0.0], [0.0, 0.0, 27.615]], "symbols": ["W", "S", "Se", "W", "S", "Se", "W", "S", "Se", "W", "S", "Se", "W", "S", "Se", "W", "S", "Se", "W", "S", "Se", "W", "S", "Se", "W", "S", "Se", "W", "S", "Se", "W", "S", "Se", "W", "S", "Se", "W", "S", "Se", "W", "W", "W", "W", "W", "W", "W", "W", "W", "W", "W", "W", "W", "W", "W", "W", "W", "W", "W", "W", "W", "W", "W", "W", "W", "W", "W", "W", "W", "W", "W", "W", "W", "W", "W", "W", "W", "W", "W", "W", "W", "W", "W", "W", "W", "W", "W", "W", "W", "W", "W", "W", "W", "W", "W", "W", "W", "W", "W", "W", "W", "W", "W", "W", "W", "W", "W", "W", "W", "W"], "positions_A": [[-17.628, -2.657, 19.009], [-17.645, -0.759, 20.514], [-17.644, -0.753, 17.31], [-19.285, 0.165, 18.997], [-19.269, 2.047, 20.515], [-19.272, 2.058, 17.313], [-20.92, 2.998, 19.018], [-20.878, 4.836, 20.584], [-20.893, 4.857, 17.292], [-16.01, 0.171, 19.005], [-16.014, 2.061, 20.51], [-16.024, 2.05, 17.33], [-17.651, 3.006, 19.005], [-17.646, 4.858, 20.544], [-17.642, 4.896, 17.306], [-19.286, 5.794, 19.042], [-19.258, 7.651, 20.565], [-19.206, 7.64, 17.259], [-14.377, 3.021, 18.996], [-14.413, 4.854, 20.557], [-14.419, 4.912, 17.268], [-16.016, 5.816, 19.036], [-16.023, 7.658, 20.578], [-16.021, 7.666, 17.293], [-17.632, 8.563, 19.038], [-17.633, 10.455, 20.54], [-17.597, 10.432, 17.306], [-11.17, 2.991, 19.076], [-11.154, 4.861, 20.582], [-11.196, 4.837, 17.293], [-12.784, 5.767, 19.05], [-12.794, 7.652, 20.548], [-12.844, 7.615, 17.282], [-14.426, 8.586, 19.033], [-14.41, 10.45, 20.566], [-14.432, 10.411, 17.253], [-15.996, 11.396, 19.034], [-16.04, 13.265, 20.564], [-15.999, 13.248, 17.283], [-0.002, 0.0, 15.036], [-2.51, 3.607, 14.977], [-4.382, -0.38, 14.865], [-6.219, -4.398, 14.897], [-5.09, 7.22, 14.957], [-6.934, 3.185, 14.963], [-8.789, -0.807, 14.896], [-9.014, 1.742, 14.162], [-8.315, -5.878, 14.165], [-2.064, -1.462, 14.15], [-7.146, 5.733, 14.134], [-2.778, 6.125, 14.12], [-4.619, 2.15, 14.137], [-6.47, -1.866, 14.136], [-6.697, 0.667, 13.334], [-9.237, 4.266, 13.334], [-3.002, 8.666, 13.334], [-4.85, 4.666, 13.334], [-8.544, -3.333, 13.334], [-2.309, 1.067, 13.334], [-4.157, -2.933, 13.334], [-4.388, -0.4, 12.319], [-6.928, 3.2, 12.319], [-8.775, -0.8, 12.319], [-2.54, 3.6, 12.319], [-6.235, -4.4, 12.319], [0.0, 0.0, 12.319], [-5.08, 7.2, 12.319], [-2.078, -1.467, 11.444], [-4.619, 2.133, 11.444], [-6.466, -1.867, 11.444], [-8.313, -5.866, 11.444], [-7.159, 5.733, 11.444], [-9.006, 1.733, 11.444], [-2.771, 6.133, 11.444], [-3.002, 8.666, 10.454], [-2.309, 1.067, 10.454], [-4.157, -2.933, 10.454], [-9.237, 4.266, 10.454], [-4.85, 4.666, 10.454], [-6.697, 0.667, 10.454], [-8.544, -3.333, 10.454], [-8.775, -0.8, 9.578], [0.0, 0.0, 9.578], [-5.08, 7.2, 9.578], [-6.928, 3.2, 9.578], [-2.54, 3.6, 9.578], [-4.388, -0.4, 9.578], [-6.235, -4.4, 9.578], [-6.466, -1.867, 8.515], [-9.006, 1.733, 8.515], [-2.771, 6.133, 8.515], [-4.619, 2.133, 8.515], [-8.313, -5.866, 8.515], [-2.078, -1.467, 8.515], [-7.159, 5.733, 8.515], [-4.157, -2.933, 7.796], [-6.697, 0.667, 7.796], [-8.544, -3.333, 7.796], [-2.309, 1.067, 7.796], [-9.237, 4.266, 7.796], [-3.002, 8.666, 7.796], [-4.85, 4.666, 7.796], [-5.08, 7.2, 7.052], [-4.388, -0.4, 7.052], [-6.235, -4.4, 7.052], [-3.233, 11.199, 7.052], [-6.928, 3.2, 7.052], [-8.775, -0.8, 7.052], [-2.54, 3.6, 7.052]]}}], "notes_on_the_results": {"notes": ["the sheet is polar, so its ionisation energy and affinity are those of the side that faces the contact; on the free sheet's far side the vacuum level differs from that side's by +0.71 eV, in r²SCAN", "the sheet is chemically bound, by over 1 J/m², so mixed states may lie in its gap, and the barriers only say where the free sheet's edges would lie"]}, "run_times": ["starting structure from the learned potential PET-MAD, 2 runs (102 to 109 atoms): 110 to 119 s each on 16 vCPUs (AMD EPYC).", "r²SCAN+rVV10 relaxation in our DFT code, 2 runs (102 to 109 atoms): 836 to 2,636 s each on 60 vCPUs (AMD EPYC, Intel Xeon).", "r²SCAN+rVV10 single point in our DFT code, 2 runs (102 to 109 atoms): 283 to 294 s each on 60 vCPUs (Intel Xeon).", "r²SCAN+rVV10 single points on the whole and its two parts in our DFT code, 2 runs (102 to 109 atoms): 318 to 365 s each on 60 vCPUs (Intel Xeon)."]}